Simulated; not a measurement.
{"formula": "BiNbO4", "space_group": "C2/c", "property": "refractive index and optical absorption", "method": {"name": "r²SCAN by independent particles, moved to HSE06's gap, without excitons, local fields, phonons or spin–orbit coupling", "program": "dft", "known_error": "In our tests on 54 crystals with direct gaps over 1.2 eV, it missed the refractive index measured below the gap by 3% on average, while Abbe numbers were about a quarter too high, and absorption near the edge was often only half the measured."}, "notes": ["If p, d or f levels of Bi form a band edge, spin–orbit coupling mixes them, which can brighten a weak or forbidden transition, though not one that parity forbids, and can shrink the spread between polarisations.", "The onsets share the error of HSE06's gap. In our tests on 25 oxides of early transition metals to which it gave 2 to 4 eV, HSE06 missed the measured gap, mostly an edge of absorption, by 0.4 eV on average, and was usually too wide.", "Coordinates of k are in the reciprocal axes of the conventional cell.", "The remaining notes are on the crystal's structure and ground state.", "With spin–orbit coupling a gap in r²SCAN is usually too narrow, so it needn't be nearer the real one than the gap without."], "caution": "Some of these results are doubtful; see the notes after them.", "values": {"refractive_index_at_long_wavelengths": 2.27, "electronic_permittivity": 5.17, "refractive_index_at_589_nm": 2.37, "refractive_index_at_589_nm_by_polarisation": {"at 23° from c": 2.09, "along b": 2.5, "at 44° from a": 2.51}, "birefringence_at_long_wavelengths": 0.367, "birefringence_at_589_nm": 0.417, "abbe_number": 17, "onset_of_direct_absorption_at_1_per_μm_eV": 3.76, "onset_above_band_gap_eV": 0.24, "onset_of_direct_absorption_at_10_per_μm_eV": 4.28, "direct_absorption_at_589_nm_per_μm": 0, "efficiency_of_an_ideal_solar_cell_0.5_μm_thick_by_direct_absorption_percent": 0.3}, "structure": {"cell": {"a": 5.886, "b": 12.824, "c": 5.3, "beta": 111.46}, "sites": [["Bi", "4e", 0, 0.1684, 0.25], ["Nb", "4e", 0, 0.4293, 0.25], ["O", "8f", 0.1922, 0.4546, 0.6443], ["O", "8f", 0.2369, 0.3234, 0.2764]], "relaxed_in": "r²SCAN", "starting_structure": "a calculated one from the Alexandria database"}, "ground_state": {"method": "r²SCAN", "program": "dft", "energy_above_hull_meV_per_atom": 138, "magnetic_order": "none"}, "notes_on_the_results": {"notes": ["Every transition is moved up by 0.79 eV, which makes the least direct gap 3.72 eV, as in HSE06. The band gap in HSE06 is 3.52 eV, and without phonons nothing is absorbed between the two.", "The transition across r²SCAN's least direct gap, at a point near k = (0.3, 1, −0.41), is weak: its Kane energy 2|p|²/m is 0.26 eV, as a mean over polarisations. The first transition at that point whose mean Kane energy is 1 eV or more lies 1.41 eV higher.", "Some polarisation reaches 1 per μm at 3.73 eV, and at 4.05 eV all of them do, a spread of 0.33 eV. The first polarisation lies at 6° from a and the last nearly perpendicular to the ab plane, 87° apart.", "Up to 11 eV, the mean ε₂, smoothed by 0.1 eV, has a peak of 7.8 at 5.7 eV.", "Spin–orbit coupling, which is left out, narrows the least direct gap by 0.47 eV, and may move the onsets by as much. A solar cell's efficiency could be far from this one.", "The remaining notes are on the crystal's structure and ground state.", "The crystal lies 138 meV per atom above another structure of this formula, a measured one (COD 1532718) in space group Pnna.", "Without spin–orbit coupling, a wide gap in r²SCAN of an oxide of Bi is typically within about 10% of the measured edge of absorption."]}, "run_times": {"this_property": ["HSE06 single point with band energies (12 atoms, 48 k-points, bands at 8 k-points): 14 s on 16 vCPUs (AMD EPYC).", "r²SCAN single point with independent-particle optics (12 atoms, 108 k-points, 101 bands, k·p interpolation between the k-points): 55 s on 4 vCPUs (AMD EPYC).", "r²SCAN single point with independent-particle optics (12 atoms, 108 k-points, 1 k-point for the optics, 31 empty bands): 14 s on 4 vCPUs (AMD EPYC).", "Together these used 8.3 vCPU-minutes."]}}